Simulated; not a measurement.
{"formula": "IrCu4Zn4", "space_group": "I4/mmm", "property": "relaxed structure and formation energy", "method": {"name": "r²SCAN", "program": "dft", "known_error": "On alloys and other crystals with few anions or none in our tests, it missed measured formation enthalpies by 0.05 eV per atom and volumes by 1.5% on average. Its competing phases and elements may have used any of our builds. Put on one zero, their energies agreed within 0.13 meV per atom in nine of ten, but about one magnetic run in fifty ended in another state."}, "notes": ["A learned potential took the relaxation's first steps, and DFT finished it. No distortion of lower symmetry was looked for, except any that an order of spins or orbitals brings, so the crystal may be unstable against one.", "The values with spin–orbit coupling rest on a further run, with no atom moved. All the others leave it out.", "The hull is built from a list of measured and predicted phases of these elements, in the same method. Most of those were relaxed by a learned potential and then loosely by DFT, which in a few left the potential's cell as it was.", "In our tests the cohesive energies of 22 transition metals missed by 0.4 eV per atom on average, and a compound carries its elements' errors in proportion.", "The states at the Fermi level are averaged over about 0.1 eV.", "The formation energy is relative to fcc Ir, fcc Cu and hcp Zn.", "Our list of phases has no other structure of this formula, so none was compared."], "values": {"formation_energy_eV_per_atom": -0.11, "energy_above_hull_meV_per_atom": 57, "cohesive_energy_eV_per_atom": 3.29, "band_gap_eV": 0.0, "states_at_fermi_level_per_eV_per_atom": 0.33, "unenhanced_sommerfeld_coefficient_mJ_per_K2_per_mol_of_atoms": 0.79, "density_g_per_cm3": 10.31, "volume_Å3_per_atom": 12.67, "magnetic_order": "none", "formation_energy_with_spin_orbit_eV_per_atom": -0.106, "band_gap_with_spin_orbit_eV": 0.0, "states_at_fermi_level_with_spin_orbit_per_eV_per_atom": 0.33, "dimensions_of_bonding": 3, "is_polar": false, "nearest_neighbours_Å": {"Cu–Cu": 2.5, "Cu–Zn": 2.59, "Ir–Zn": 2.63}, "neighbours": {"Ir": "8 Zn at 2.63 Å and 4 Cu at 2.65 Å [cuboctahedron]", "Cu": "5 Cu (1 at 2.50 and 4 at 2.58 Å), 6 Zn (2 at 2.59 and 4 at 2.65 Å) and 1 Ir at 2.65 Å [cuboctahedron]", "Zn": "6 Cu (2 at 2.59 and 4 at 2.65 Å), 4 Zn at 2.61 Å and 2 Ir at 2.63 Å [cuboctahedron]"}, "shortest_distances_of_other_pairs_Å": {"Ir–Ir": 3.75}, "lowest_mixture_of_other_formulas": [{"formula": "Cu3Zn", "space_group": "Pm-3m", "share_of_atoms": 0.479, "formation_energy_eV_per_atom": -0.076, "structure_is_by_analogy": true}, {"formula": "IrCu2Zn4", "space_group": "I4/mmm", "share_of_atoms": 0.299, "formation_energy_eV_per_atom": -0.211, "structure_is_from": "our own calculations"}, {"formula": "Ir4Zn9", "space_group": "I4/mmm", "share_of_atoms": 0.222, "formation_energy_eV_per_atom": -0.305, "structure_is_from": "our own calculations"}], "energy_above_that_mixture_meV_per_atom": 57}, "structure": {"cell": {"a": 7.797, "c": 3.75}, "sites": [["Ir", "2a", 0, 0, 0], ["Cu", "8i", 0.3398, 0, 0], ["Zn", "8h", 0.3325, 0.3325, 0]], "relaxed_in": "r²SCAN", "before_relaxation": {"source": "a calculated one from the Alexandria database", "space_group": "I4/mmm", "cell": {"a": 7.884, "c": 3.827}, "sites": [["Ir", "2a", 0, 0, 0], ["Cu", "8i", 0.3398, 0, 0], ["Zn", "8h", 0.3329, 0.3329, 0]]}}, "notes_on_the_results": {"notes": ["No lower state came from starting with parallel or opposed spins."]}, "run_times": {"relaxation_and_ground_state": ["The learned potential PET-MAD, first guess at the structure, which DFT may not use (9 atoms): 16 s on 4 vCPUs (AMD EPYC).", "r²SCAN single point, 8 runs: from 6 s (9 atoms, 320 k-points, light settings) to 26 s (18 atoms, 160 k-points, spin-polarised, light settings) on 4 vCPUs, summing to 94 s.", "r²SCAN single point, 2 runs (18 atoms, spin-polarised, light settings): 15 s (160 k-points) and 16 s (180 k-points) on 16 vCPUs (AMD EPYC).", "r²SCAN relaxation (9 atoms, 320 k-points, 5 steps): 13 s on 4 vCPUs (Intel Xeon).", "r²SCAN relaxation (9 atoms, 1,029 k-points, 5 steps): 15 s on 16 vCPUs (AMD EPYC).", "r²SCAN single point with band energies (9 atoms, 375 k-points, bands at 229 k-points): 11 s on 16 vCPUs (AMD EPYC).", "r²SCAN single point with density of states (9 atoms, 192 k-points, 1,536-point k-mesh for the density of states): 18 s on 4 vCPUs (AMD EPYC).", "r²SCAN+SOC single point with density of states (9 atoms, 192 k-points, 1,536-point k-mesh for the density of states): 19 s on 16 vCPUs (AMD EPYC).", "Together these used 30 vCPU-minutes."]}}